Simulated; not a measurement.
{"formula": "Ca3Pd2Au9", "space_group": "Immm", "property": "relaxed structure and formation energy", "method": {"name": "r²SCAN", "program": "dft", "known_error": "On alloys and other crystals with few anions or none in our tests, it missed measured formation enthalpies by 0.05 eV per atom and volumes by 1.5% on average. Its competing phases and elements may have used any of our builds. Put on one zero, their energies agreed within 0.13 meV per atom in nine of ten, but about one magnetic run in fifty ended in another state."}, "notes": ["A learned potential took the relaxation's first steps, and DFT finished it. No distortion of lower symmetry was looked for, except any that an order of spins or orbitals brings, so the crystal may be unstable against one.", "The values with spin–orbit coupling rest on a further run, with no atom moved. All the others leave it out.", "The hull is built from a list of measured and predicted phases of these elements, in the same method. Most of those were relaxed by a learned potential and then loosely by DFT, which in a few left the potential's cell as it was.", "In our tests the cohesive energies of 22 transition metals missed by 0.4 eV per atom on average, and a compound carries its elements' errors in proportion.", "The states at the Fermi level are averaged over about 0.1 eV.", "A label such as Ca1 counts that element's sites, in the structure's order.", "The formation energy is relative to fcc Ca, fcc Pd (ferromagnetic in r²SCAN, unlike the real metal; the moments lower that metal by about 10 meV per Pd atom) and fcc Au.", "Our list of phases has no other structure of this formula, so none was compared."], "structure": {"cell": {"a": 4.502, "b": 10.178, "c": 12.473}, "sites": [["Ca", "2a", 0, 0, 0], ["Ca", "4i", 0, 0, 0.3023], ["Pd", "4h", 0, 0.1658, 0.5], ["Au", "2d", 0.5, 0, 0.5], ["Au", "8l", 0, 0.2756, 0.1238], ["Au", "8l", 0, 0.3689, 0.3405]], "relaxed_in": "r²SCAN", "before_relaxation": {"source": "a calculated one from the Alexandria database", "space_group": "Immm", "cell": {"a": 4.562, "b": 10.332, "c": 12.461}, "sites": [["Ca", "2a", 0, 0, 0], ["Ca", "4i", 0, 0, 0.3011], ["Pd", "4h", 0, 0.1629, 0.5], ["Au", "2d", 0.5, 0, 0.5], ["Au", "8l", 0, 0.2753, 0.1245], ["Au", "8l", 0, 0.3698, 0.3433]]}}, "values": {"formation_energy_eV_per_atom": -0.552, "energy_above_hull_meV_per_atom": 26, "cohesive_energy_eV_per_atom": 3.78, "band_gap_eV": 0.0, "states_at_fermi_level_per_eV_per_atom": 0.34, "unenhanced_sommerfeld_coefficient_mJ_per_K2_per_mol_of_atoms": 0.79, "density_g_per_cm3": 12.23, "volume_Å3_per_atom": 20.41, "magnetic_order": "none", "formation_energy_with_spin_orbit_eV_per_atom": -0.554, "band_gap_with_spin_orbit_eV": 0.0, "states_at_fermi_level_with_spin_orbit_per_eV_per_atom": 0.34, "dimensions_of_bonding": 3, "is_polar": false, "nearest_neighbours_Å": {"Au–Au": 2.67, "Pd–Au": 2.79, "Ca–Pd": 2.99, "Ca–Au": 3.17}, "neighbours": {"Ca1": "12 Au (4 at 3.20 and 8 at 3.29 Å) and 2 Ca at 3.77 Å", "Ca2": "2 Pd at 2.99 Å, 14 Au at 3.17 to 3.78 Å and 1 Ca at 3.77 Å", "Pd": "8 Au (4 at 2.79, 2 at 2.81 and 2 at 2.87 Å), 2 Ca at 2.99 Å and 1 Pd at 3.38 Å", "Au1": "4 Au at 2.76 Å, 4 Pd at 2.81 Å and 4 Ca at 3.34 Å", "Au2": "5 Au at 2.73 to 3.09 Å, 2 Pd at 2.79 Å and 4 Ca (1 at 3.20, 2 at 3.34 and 1 at 3.58 Å)", "Au3": "4 Au (1 at 2.67, 2 at 2.73 and 1 at 2.86 Å), 1 Pd at 2.87 Å and 4 Ca (2 at 3.17 and 2 at 3.29 Å)"}, "lowest_mixture_of_other_formulas": [{"formula": "Ca2Au7", "space_group": "Cmcm", "share_of_atoms": 0.536, "formation_energy_eV_per_atom": -0.571, "structure_is_by_analogy": true}, {"formula": "Ca2Pd3Au4", "space_group": "Fmmm", "share_of_atoms": 0.364, "formation_energy_eV_per_atom": -0.624, "structure_is_from": "Alexandria"}, {"formula": "Ca2Pd3Au9", "space_group": "C222", "share_of_atoms": 0.1, "formation_energy_eV_per_atom": -0.447, "structure_is_by_analogy": true}], "energy_above_that_mixture_meV_per_atom": 26}, "notes_on_the_results": {"notes": ["No lower state came from starting with parallel or opposed spins."]}, "run_times": {"relaxation_and_ground_state": ["The learned potential PET-MAD, first guess at the structure, which DFT may not use (14 atoms): 12 s on 4 vCPUs (AMD EPYC).", "r²SCAN single point, 5 runs (14 atoms): from 21 s (45 k-points, spin-polarised) to 27 s (160 k-points, light settings) on 4 vCPUs (Intel Xeon), summing to 2.0 min.", "r²SCAN single point, 9 runs: from 14 s (14 atoms, 135 k-points, spin-polarised, light settings) to 74 s (28 atoms, 96 k-points, spin-polarised, light settings) on 16 vCPUs (Intel Xeon), summing to 6.0 min.", "r²SCAN relaxation (14 atoms, 135 k-points, 6 steps): 10 s on 16 vCPUs (AMD EPYC).", "r²SCAN single point with band energies (14 atoms, 160 k-points, bands at 135 k-points): 35 s on 16 vCPUs (Intel Xeon).", "r²SCAN single point with density of states (14 atoms, 81 k-points, 648-point k-mesh for the density of states): 28 s on 16 vCPUs (Intel Xeon).", "r²SCAN+SOC single point with density of states (14 atoms, 81 k-points, 648-point k-mesh for the density of states): 2.2 min on 16 vCPUs (Intel Xeon).", "Together these used 2.7 vCPU-hours."]}}